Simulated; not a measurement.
{"formula": "NdMn6Sn6", "space_group": "Immm", "property": "electric field gradients and quadrupole couplings", "method": {"name": "r²SCAN", "program": "our DFT code", "known_error": "In our tests on 74 crystals, none a known magnet or with a U, 83 quadrupole couplings lay typically 10% from the measured ones, but small ones can be far off, and in four salts with nearly degenerate d orbitals Fe's Mössbauer splittings were mostly 1.6 to 3 times too large."}, "notes": ["The gradients are for atoms at rest. Vzz is the tensor's principal value of largest size. A coupling is the size of eQVzz/h, for the isotope's tabulated quadrupole moment Q (Stone, IAEA, INDC(NDS)-0833, 2021). A site's number counts its element's sites in the structure's order.", "Spin–orbit coupling is left out, which can move the gradients at and beside Sn. In our tests it moved some heavy elements' by next to nothing, and Bi's in Bi₂Se₃ by over half.", "The gradients are those of the magnetic state, whose order, uneven filling of the orbitals or slight distortion can give a site a gradient or an asymmetry that the structure's symmetry forbids. Where it makes a site's atoms differ, the largest is given. An NQR line leaves out the hyperfine field of that order, which would split it.", "In our tests on five metals of lanthanides with 4f in the core, each relaxed in both codes, our DFT code's and VASP's gradients at atoms other than the lanthanide and Pt differed by up to a quarter, and small ones and their asymmetries by more.", "Any hyperfine field from the 4f moments of Nd is left out.", "The remaining notes are on the crystal's structure and ground state.", "Nd is calculated as trivalent, with its 4f electrons held in the core, so their moment and levels are left out. Its PAW file is pslibrary's, regenerated with an added f projector that was set by agreement with VASP.", "The ground state's values with spin–orbit coupling are our DFT code's without it, plus the changes that VASP finds in r²SCAN, since our DFT code can't add it with our PAW files that hold 4f electrons in the core.", "r²SCAN can give a metal moments that are too large, or that the real one lacks, and can choose the wrong order.", "r²SCAN's large moments on Mn made several metals' volumes over 5% too large in our tests."], "caution": "Some of these results are doubtful; see the notes after them.", "values": {"sites": {"Nd1": {"Vzz_1e21_V_per_m2": null}, "Nd2": {"Vzz_1e21_V_per_m2": null}, "Mn1": {"Vzz_1e21_V_per_m2": -2.43, "asymmetry": 0.92, "Vzz_axis": "along c", "isotope": "55Mn", "quadrupole_coupling_size_MHz": 19.4, "highest_NQR_line_MHz": 5.19}, "Mn2": {"Vzz_1e21_V_per_m2": -2.08, "asymmetry": 0.93, "Vzz_axis": "at 53° to its shortest bond (to Sn)", "isotope": "55Mn", "quadrupole_coupling_size_MHz": 16.6, "highest_NQR_line_MHz": 4.44}, "Mn3": {"Vzz_1e21_V_per_m2": -2.08, "asymmetry": 0.79, "Vzz_axis": "at 44° to its shortest bond (to Sn)", "isotope": "55Mn", "quadrupole_coupling_size_MHz": 16.6, "highest_NQR_line_MHz": 4.55}, "Mn4": {"Vzz_1e21_V_per_m2": -2.67, "asymmetry": 0.34, "Vzz_axis": "at 49° to its shortest bond (to Sn)", "isotope": "55Mn", "quadrupole_coupling_size_MHz": 21.3, "highest_NQR_line_MHz": 6.25}, "Sn1": {"Vzz_1e21_V_per_m2": -6.06, "asymmetry": 0.5}, "Sn2": {"Vzz_1e21_V_per_m2": -9.03, "asymmetry": 0.38}, "Sn3": {"Vzz_1e21_V_per_m2": 17.5, "asymmetry": 0.41}, "Sn4": {"Vzz_1e21_V_per_m2": -17.3, "asymmetry": 0.02}, "Sn5": {"Vzz_1e21_V_per_m2": -10.6, "asymmetry": 0.19}, "Sn6": {"Vzz_1e21_V_per_m2": -16.1, "asymmetry": 0.81}, "Sn7": {"Vzz_1e21_V_per_m2": -20.2, "asymmetry": 0.42}, "Sn8": {"Vzz_1e21_V_per_m2": -5.13, "asymmetry": 0.32}}}, "structure": {"cell": {"a": 5.762, "b": 9.126, "c": 29.554}, "sites": [["Nd", "2a", 0, 0, 0], ["Nd", "4j", 0.5, 0, 0.169], ["Mn", "4h", 0, 0.254, 0.5], ["Mn", "8k", 0.25, 0.25, 0.25], ["Mn", "8l", 0, 0.2526, 0.166], ["Mn", "16o", 0.2508, 0.2475, 0.0834], ["Sn", "4g", 0, 0.3385, 0], ["Sn", "4i", 0, 0, 0.1121], ["Sn", "4i", 0, 0, 0.2235], ["Sn", "4i", 0, 0, 0.4459], ["Sn", "4j", 0.5, 0, 0.0559], ["Sn", "4j", 0.5, 0, 0.279], ["Sn", "4j", 0.5, 0, 0.3934], ["Sn", "8l", 0, 0.1582, 0.3311]], "relaxed_in": "r²SCAN", "starting_structure": "a calculated one from the Materials Project"}, "ground_state": {"method": "r²SCAN", "program": "our DFT code", "energy_above_hull_meV_per_atom": 11, "magnetic_order_without_4f_moments": "ferrimagnetic", "kind_of_order_is_decided_in_this_method": false}, "notes_on_the_results": {"notes": ["In 10²¹ V/m², Vzz comes out as −3.06 (asymmetry 0.56) at Nd1 and +0.78 (asymmetry 0.46) at Nd2. That isn't given as a value, since the 4f electrons are frozen as a round shell, which leaves out their own gradient.", "By Löwdin's projections, Mn1's d orbitals hold 5.72 electrons, and dxy + dx²−y² − (dxz + dyz)/2 − dz² is −0.06, with z along the axis of Vzz; Mn3's d orbitals hold 5.62 electrons, and dxy + dx²−y² − (dxz + dyz)/2 − dz² is −0.03, with z along the axis of Vzz; Mn4's d orbitals hold 5.65 electrons, and dxy + dx²−y² − (dxz + dyz)/2 − dz² is −0.07, with z along the axis of Vzz. These counts move charge from anions to cations, so they compare only between sites with like neighbours, and to about 0.03 electron. A positive imbalance makes Vzz more positive, but uneven p orbitals, which aren't counted, often outweigh it.", "At Sn1, Sn2, Sn3, Sn4, Sn5, Sn6, Sn7 and Sn8, a coarser mesh of k-points may change the gradient by up to a quarter, or by 0.04 × 10²¹ V/m² where it is small.", "Where the asymmetry is near 1, Vzz's sign and axis say little.", "The remaining notes are on the crystal's structure and ground state.", "The magnetic order is undecided, since the lowest states are too close to rank with confidence."]}, "run_times": {"this_property": ["Our DFT code, r²SCAN single point with electric field gradients, 2 runs (39 atoms, spin-polarised): 4.6 min (80 k-points) and 9.2 min (200 k-points) on 16 vCPUs (Intel Xeon).", "Our DFT code, r²SCAN single point (39 atoms, 120 k-points, spin-polarised): 8.2 min on 16 vCPUs (Intel Xeon).", "Together these used 5.9 vCPU-hours."]}}